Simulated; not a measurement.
{"formula": "TaNi4", "space_group": "I4/m", "property": "magnetic moments under pressure", "method": {"name": "r²SCAN, from cells of slightly less and more volume with the shape and atoms relaxed, at 0 K", "program": "dft", "known_error": "In our tests of r²SCAN on three strongly magnetic metals, the net moment's fall with pressure was within 12% of the measured one in two of them, but three times too small in YFe₂, and in 29 crystals whose d ln m/d ln V was 1 or more, another meta-GGA found no magnetic order in half, and typically differed by a factor of two in the rest."}, "notes": ["The values leave out spin–orbit coupling."], "caution": "The crystal's structure or ground state is in some doubt; see the notes after the results.", "structure": {"cell": {"a": 5.748, "c": 3.549}, "sites": [["Ta", "2a", 0, 0, 0], ["Ni", "8h", 0.1933, 0.4043, 0]], "relaxed_in": "r²SCAN", "starting_structure": "a calculated one from the Alexandria database"}, "values": {"log_moment_slope_with_log_volume": null, "hydrostatic_bulk_modulus_GPa": 234}, "ground_state": {"method": "r²SCAN", "program": "dft", "energy_above_hull_meV_per_atom": 55, "magnetic_order": "ferromagnetic", "kind_of_order_is_decided_in_this_method": false}, "notes_on_the_results": {"notes": ["With 2% less and more volume (steps of 0.02 in ln V), and the shape and atoms relaxed, in the same magnetic order, the pressure changes by +4.90 and −4.47 GPa, which is a bulk modulus of 234 GPa. Each 1% of volume changes a by 0.32% and c by 0.35%.", "The moments are lost when squeezed, so no slope is given. From the squeezed cell to the stretched one, the integral of the spin density's size is 0.000, 0.076 and 0.110 μB per atom.", "The remaining notes are on the crystal's structure and ground state.", "The magnetic order is undecided, since the lowest states are too close to rank with confidence. DFT often gives a metal weak moments that the real one lacks, so this one's may not be real.", "The moments vanish in a run with spin–orbit coupling, so the magnetic order that is given may exist only without it."]}, "run_times": {"this_property": ["r²SCAN relaxation in a fixed cell, 6 runs (5 atoms, 1,440 k-points, spin-polarised): from 8 s (1 step) to 28 s (3 steps) on 16 vCPUs, summing to 92 s."]}}